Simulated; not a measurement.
{"formula": "MgHfCo2", "space_group": "Fm-3m", "property": "magnetocrystalline anisotropy and orbital moments", "method": {"name": "r²SCAN with spin–orbit coupling, in the projected form, by second variation, summed by tetrahedra", "program": "dft", "known_error": "On 20 ferromagnetic metals in our tests, given their measured structures and orders, it had the measured easy direction for 16 and the anisotropy constant within a factor of two for 10, but another order can reverse its sign. r²SCAN has no unique form for spins that can tilt. On 60 random magnets with small cells, in the DFT code but with smearing, older PAW data and coarser k-meshes, the spin–orbit part in its multicollinear form, which we trust less, differed from the projected form's by a median of 21%, and had the other sign for 6. In the projected form, second variation came within 10% of self-consistent runs for 56 of the 58 of those that had both."}, "notes": ["With so heavy an element, second variation can be a third off a self-consistent result.", "The anisotropy is for 0 K, and includes the dipolar energy. We haven't tested the orbital moments against measurements.", "The remaining notes are on the crystal's structure and ground state.", "r²SCAN puts the magnetic metals Cr, Fe and Co too low in energy beside many of their compounds, so one that has been made can seem unstable, most of all where that element is among its competing phases.", "r²SCAN can give a metal moments that are too large, or that the real one lacks, and can choose the wrong order."], "caution": "The crystal's structure or ground state is in some doubt; see the notes after the results.", "structure": {"cell": {"a": 6.162}, "sites": [["Mg", "4a", 0, 0, 0], ["Hf", "4b", 0.5, 0.5, 0.5], ["Co", "8c", 0.25, 0.25, 0.25]], "relaxed_in": "r²SCAN", "starting_structure": "a calculated one from the Alexandria database"}, "values": {"anisotropy_constant_MJ_per_m3": 5.1, "anisotropy_energy_meV_per_magnetic_atom": 0.93, "easy_axis": "c", "direction_is_clear_of_the_k_point_error": true, "orbital_moments_μB": {"spins along c": {"Co": 0.066}, "spins along a": {"Co": 0.051}}}, "ground_state": {"method": "r²SCAN", "program": "dft", "energy_above_hull_meV_per_atom": 78, "magnetic_order": "antiferromagnetic"}, "notes_on_the_results": {"notes": ["In the calculated order, spins are opposed in 1/3 of the Co–Co pairs at 3.08 Å and in 2/3 at 4.36 Å. The real crystal's pattern can be another.", "Spin–orbit coupling is added to the collinear state by second variation. In r²SCAN the spin moments within atomic spheres are Co ±1.24 μB.", "The easy axis is c. Spins at right angles to it, along a, cost 0.93 meV per magnetic atom more, so K = 5.10 MJ/m³, to within about 0.06 from the k-points and how they are summed. The order has less symmetry than the crystal, and this is for the domain whose spins are reversed by the shortest step along [011] and kept by that along [110].", "In meV per magnetic atom, the energy along a less that along c is made of +0.92 from spin–orbit coupling in second variation with smearing, +0.02 from removing the smearing and −0.01 from the dipolar fields between the atoms (without a sample's shape). Half the change in each element's spin–orbit energy is Mg +0.00, Hf +0.65, Co +0.21. That splits what two elements cause together equally between them, and would add up to the first part if second order were exact.", "Orbital moments are means over a site's atoms, projected on orthogonalised (Löwdin) atomic orbitals, in second variation, and positive where parallel to the atom's spin.", "The dipolar part is summed over the spin density of the run without spin–orbit coupling. It leaves out each atom's field on itself, taking an atom to be all the points that lie nearest to it.", "In its projected form, r²SCAN sees the spin density only along the direction that is being tested, so a tilt of the spins away from that direction has no exchange field.", "The finest k-mesh has 3,456 points. The directions' energies are summed on it by tetrahedra, which have no smearing but converge more slowly with the k-mesh. The density, the spin and orbital moments and the elements' shares have a Gaussian smearing of 0.1 eV. The PAW data and the cutoff, of 561 eV, are the defaults of the DFT code.", "The remaining notes are on the crystal's structure and ground state.", "In its magnetic order, a distortion strains the crystal by up to 1.7%, which is averaged out in the structure that is given."]}, "run_times": {"this_property": ["r²SCAN single point (8 atoms, 432 k-points, spin-polarised): 25 s on 4 vCPUs (Intel Xeon).", "NumPy and SciPy, dipolar sum over the spin density: 4 s on 4 vCPUs (Intel Xeon).", "r²SCAN single point with force-theorem magnetic anisotropy, continued from the converged state (8 atoms, 432 k-points, 3,456-point k-mesh for the non-self-consistent bands, spin-polarised): 3.1 min on 4 vCPUs (Intel Xeon).", "Together these used 14 vCPU-minutes."]}}